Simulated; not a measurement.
{"material": "amorphous Hf₇₄Al₂₆ oxynitride with 34% N", "family": "amorphous high-κ oxides", "design": {"base": "Hf", "second": "Al", "second_percent": 26, "third": null, "third_percent": 0, "fourth": null, "fourth_percent": 0, "nitrogen": 34}, "nominal_atomic_percent": {"Al": 10.01, "Hf": 28.48, "N": 20.91, "O": 40.6}, "method": "One cell of this glass, which learned potentials quenched from the melt and DFT then relaxed. One cell's values scatter about the glass's. Springs kept the hot anions from pairing. So fast a quench leaves more disorder than a real glass has, and the composition may really crystallise or unmix. VASP then calculated the cells in r²SCAN+rVV10 at one k-point, without spin. A cell counts as relaxed if no force is over 0.15 eV/Å. A learned potential proposes how the ions follow a strain or a field, and directions in which it slides are pinned. That can leave one cell's modulus a fifth too high. The moduli are Voigt's averages, an upper bound. Neighbours are counted within 1.32 times the cation's usual distance to its three nearest anions, and their means are over the cations. The mean bond length averages each kind of bond's median. The formation energy is from the elements' crystals and molecules, whose runs had their own cutoff and k-meshes, with no correction. The electrons' responses are plain r²SCAN's. The spectrum is of independent electrons on a finer mesh, with the empty bands raised by HSE06's shift. Tauc's line is fitted where α is 30,000 to 200,000 per cm, and no gap is given where it ends well below the cells' lowest transitions. The index is at 633 nm, from ε∞ in a finite field, with that spectrum's dispersion.", "check_against_measurements": {"summary": "Against measurements on dense films and bulk glasses of oxides and oxynitrides, this method's mean error, and its root-mean-square error in a change, were: density 1% low and 5% (45 cases); Young's modulus 18% low and 21% (29 cases); index 1% high and 3% (34 cases); dielectric constant κ 3% low and 37% (76 cases); Tauc gap 13% low and 23% (31 cases, and 1 with no value). Over amorphous materials of all sorts, they were 1% high and 2% for 50 bond lengths, and 1% high and 13% for 53 coordination numbers. No formation energy or thermal conductivity was compared.", "properties": {"density": {"bar": "met", "least_change_taken_as_resolved": "12%"}, "Young's modulus": {"bar": "missed, with an error in a change of 21% (23% among films), against a bar of 11% and 64% for predicting no change", "least_change_taken_as_resolved": "26%"}, "refractive index": {"bar": "missed, with an error in a change of 4.1% among films, against a bar of 3.5% and 19% for predicting no change", "least_change_taken_as_resolved": "7%"}, "dielectric constant κ": {"bar": "missed, with an error in a change of 37% (45% among films), against a bar of 15% and 90% for predicting no change", "least_change_taken_as_resolved": "57%"}, "Tauc gap": {"bar": "missed, with an error in a change of 23%, against a bar of 9% and 39% for predicting no change", "least_change_taken_as_resolved": "26%"}, "mean bond length": {"bar": "missed, with an error in a change of 2.7% among films, against a bar of 2% and 22% for predicting no change", "least_change_taken_as_resolved": "4%"}, "mean coordination number": {"bar": "missed, with an error in a change of 13% (15% among films), against a bar of 10% and 69% for predicting no change", "least_change_taken_as_resolved": "17%"}}}, "atoms_in_the_cell": {"Al": 10, "Hf": 30, "N": 22, "O": 42}, "density_g_per_cm3": 8.8, "youngs_modulus_gpa": 172.872, "mean_coordination": 5.8, "mean_bond_length_angstrom": 2.083, "formation_energy_ev_per_atom": -2.899, "static_dielectric_constant": 21.929, "refractive_index": 2.275, "tauc_gap_ev": 3.879, "bulk_modulus_gpa": 140.484, "shear_modulus_gpa": 66.75, "electronic_dielectric_constant": 4.941, "hse06_gap_between_levels_at_gamma_ev": 3.753, "failures": [], "structure_from_the_learned_potential": {"cubic_cell_side_angstrom": 10.782, "positions_angstrom": {"Al": [[8.266, 0.283, 1.624], [4.174, 6.147, 5.756], [3.941, 4.727, 2.5], [10.185, 10.557, 7.034], [8.587, 3.22, 1.159], [6.4, 5.931, 4.26], [2.354, 3.48, 0.242], [8.017, 7.259, 9.488], [8.318, 10.375, 9.013], [9.398, 4.086, 5.529]], "Hf": [[3.22, 8.421, 8.357], [9.894, 8.946, 0.253], [8.385, 6.42, 6.635], [9.294, 6.072, 3.378], [5.241, 2.029, 0.865], [9.957, 1.306, 3.9], [7.746, 8.998, 3.751], [6.887, 3.668, 9.335], [7.627, 1.04, 6.314], [5.878, 8.468, 6.514], [0.989, 7.121, 5.438], [5.314, 3.233, 6.654], [4.915, 0.285, 8.78], [10.126, 5.201, 10.752], [2.42, 10.183, 0.043], [5.436, 9.292, 0.65], [6.904, 5.767, 1.375], [3.891, 8.26, 3.295], [0.007, 1.399, 0.328], [2.938, 5.097, 8.458], [5.429, 6.638, 9.296], [1.72, 3.871, 5.222], [2.444, 10.183, 5.541], [5.622, 0.478, 3.847], [2.254, 6.936, 0.615], [2.27, 1.777, 3.191], [0.463, 9.091, 2.846], [2.182, 1.846, 7.699], [0.298, 7.682, 8.421], [9.812, 2.764, 8.192]], "N": [[3.478, 6.487, 9.858], [3.408, 8.887, 1.318], [4.244, 6.888, 7.402], [9.041, 0.951, 7.841], [5.144, 7.367, 4.76], [7.568, 7.024, 2.892], [8.124, 5.259, 4.859], [1.847, 1.922, 1.109], [1.319, 5.019, 0.283], [4.927, 8.945, 9.392], [7.236, 5.663, 10.081], [9.147, 9.458, 2.197], [9.363, 1.785, 1.91], [9.238, 3.362, 10.123], [7.036, 7.291, 7.92], [9.013, 4.941, 1.688], [0.585, 10.276, 0.912], [0.581, 2.708, 3.938], [1.611, 8.468, 9.822], [2.016, 8.469, 4.21], [7.18, 2.884, 7.494], [9.779, 7.014, 9.841]], "O": [[2.528, 5.838, 5.182], [9.036, 0.155, 10.6], [7.836, 8.89, 10.182], [5.779, 1.99, 9.689], [4.462, 1.635, 2.682], [7.658, 0.432, 3.422], [2.797, 0.042, 8.842], [7.67, 7.926, 5.48], [6.576, 0.374, 1.053], [1.639, 8.53, 6.852], [5.89, 9.278, 2.783], [4.321, 0.339, 0.075], [5.196, 4.571, 8.549], [10.256, 7.736, 4.064], [5.407, 4.898, 5.486], [2.678, 3.253, 9.281], [10.079, 7.374, 6.646], [0.349, 7.584, 1.436], [5.957, 1.908, 5.245], [0.558, 1.744, 9.174], [4.087, 9.663, 6.804], [6.779, 10.514, 7.973], [6.839, 3.385, 0.884], [5.753, 7.278, 0.639], [3.202, 3.861, 6.757], [6.504, 10.114, 5.379], [9.287, 4.619, 7.244], [5.655, 5.051, 2.825], [3.031, 3.709, 3.6], [0.946, 0.119, 3.721], [0.017, 5.168, 4.921], [1.044, 0.273, 6.806], [9.335, 10.556, 5.438], [4.268, 1.658, 7.49], [8.933, 2.407, 5.309], [4.009, 3.784, 0.959], [3.882, 10.232, 4.079], [1.315, 6.032, 7.78], [9.833, 9.399, 8.403], [0.666, 3.076, 6.893], [2.669, 1.531, 5.356], [3.288, 6.37, 2.336]]}}, "structure_relaxed_by_dft": {"cubic_cell_side_angstrom": 10.761, "positions_angstrom": {"Al": [[8.256, 0.313, 1.675], [4.17, 6.142, 5.731], [3.929, 4.731, 2.508], [10.168, 10.504, 7.04], [8.535, 3.213, 1.147], [6.404, 5.935, 4.253], [2.337, 3.47, 0.234], [7.986, 7.272, 9.485], [8.283, 10.37, 8.992], [9.359, 4.082, 5.54]], "Hf": [[3.211, 8.399, 8.354], [9.866, 8.954, 0.256], [8.354, 6.403, 6.646], [9.321, 6.047, 3.366], [5.178, 2.064, 0.834], [9.962, 1.291, 3.911], [7.762, 8.96, 3.786], [6.891, 3.641, 9.275], [7.6, 0.984, 6.205], [5.856, 8.464, 6.518], [0.984, 7.115, 5.456], [5.306, 3.187, 6.555], [4.929, 0.277, 8.727], [10.063, 5.181, 10.704], [2.411, 10.213, 0.04], [5.415, 9.256, 0.646], [6.89, 5.738, 1.379], [3.882, 8.241, 3.291], [10.753, 1.425, 0.332], [2.949, 5.064, 8.409], [5.416, 6.592, 9.282], [1.705, 3.878, 5.197], [2.457, 10.167, 5.528], [5.662, 0.455, 3.676], [2.237, 6.92, 0.606], [2.309, 1.754, 3.201], [0.469, 9.083, 2.842], [2.185, 1.835, 7.672], [0.29, 7.668, 8.427], [9.789, 2.722, 8.149]], "N": [[3.437, 6.477, 9.806], [3.39, 8.89, 1.31], [4.253, 6.877, 7.377], [8.993, 0.922, 7.801], [5.132, 7.365, 4.733], [7.581, 6.993, 2.899], [8.11, 5.245, 4.849], [1.9, 1.858, 1.064], [1.271, 4.995, 0.267], [4.926, 8.928, 9.373], [7.253, 5.647, 10.055], [9.132, 9.459, 2.21], [9.353, 1.815, 1.926], [9.2, 3.317, 10.093], [7.012, 7.294, 7.921], [8.984, 4.934, 1.671], [0.564, 10.279, 0.925], [0.6, 2.718, 3.885], [1.6, 8.472, 9.827], [2.014, 8.464, 4.218], [7.137, 2.838, 7.433], [9.745, 7.027, 9.849]], "O": [[2.521, 5.843, 5.161], [8.966, 0.194, 10.608], [7.787, 8.899, 10.197], [5.895, 1.898, 9.684], [4.44, 1.695, 2.672], [7.757, 0.457, 3.529], [2.808, 0.045, 8.819], [7.631, 7.866, 5.484], [6.499, 0.469, 1.33], [1.632, 8.535, 6.852], [5.902, 9.221, 2.769], [4.356, 0.33, 0.053], [5.173, 4.542, 8.563], [10.238, 7.733, 4.069], [5.419, 4.906, 5.481], [2.67, 3.233, 9.257], [10.045, 7.371, 6.661], [0.343, 7.568, 1.443], [5.937, 1.86, 5.167], [0.543, 1.717, 9.145], [4.088, 9.666, 6.798], [6.765, 10.43, 7.888], [6.788, 3.407, 0.883], [5.717, 7.245, 0.639], [3.215, 3.86, 6.711], [6.469, 10.061, 5.293], [9.252, 4.605, 7.267], [5.636, 5.048, 2.833], [3.022, 3.706, 3.593], [0.969, 0.127, 3.723], [10.759, 5.162, 4.936], [1.036, 0.272, 6.789], [9.338, 10.471, 5.44], [4.266, 1.679, 7.492], [8.978, 2.385, 5.346], [3.978, 3.824, 0.945], [3.869, 10.263, 4.028], [1.331, 6.051, 7.741], [9.811, 9.383, 8.446], [0.675, 3.083, 6.88], [2.665, 1.546, 5.374], [3.266, 6.369, 2.333]]}}, "run_times": ["melt and quench on the learned potential PET-MAD-S 1.6 (with VASP's single points, to correct its pressure), 6 runs (96 to 104 atoms): 4,145 to 5,293 s each on 4 vCPUs (Intel Xeon).", "r²SCAN+rVV10 relaxation in VASP, 6 runs (96 to 104 atoms): 239 to 646 s each on 16 vCPUs (AMD EPYC, Intel Xeon).", "r²SCAN response to a field in VASP, 4 runs (96 to 104 atoms): 720 to 953 s each on 16 vCPUs (Intel Xeon).", "r²SCAN+rVV10 force constants in VASP, 4 runs (96 to 104 atoms): 452 to 934 s each on 16 vCPUs (Intel Xeon).", "r²SCAN+rVV10 elastic constants in VASP, 6 runs (96 to 104 atoms): 806 to 1,087 s each on 16 vCPUs (AMD EPYC, Intel Xeon).", "HSE06 levels in VASP, 4 runs (96 to 104 atoms): 183 to 299 s each on 16 vCPUs (AMD EPYC, Intel Xeon).", "r²SCAN optical spectrum in VASP, 4 runs (96 to 104 atoms): 418 to 773 s each on 16 vCPUs (AMD EPYC, Intel Xeon)."]}